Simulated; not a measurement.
{"formula": "SrBi2Se4", "space_group": "R-3m", "property": "lattice thermal conductivity", "of": {"temperature_K": 300}, "method": {"name": "the phonons' Boltzmann equation with three-phonon, four-phonon and isotope scattering, and wave-like tunnelling between branches, on forces from r²SCAN+rVV10", "program": "The DFT code, phono3py 4.13 and FourPhonon 1.3, with our own scripts for the force constants", "known_error": "In our test of r²SCAN+rVV10 near 300 K on 14 crystals of layers or chains, and none of molecules, it was typically a factor of 1.4 from the measured value, and mostly too high."}, "notes": ["The crystal is taken as perfectly ordered, and any mixing of its elements on one kind of site, as in a solid solution, would usually lower the conductivity, and greatly if their masses differ widely.", "The conductivity is a mean over directions, for the perfect lattice as it is at 0 K, whether or not that survives to this temperature.", "The force constants were fitted to the forces in 114 randomly displaced supercells, with Born charges found by perturbation theory with r²SCAN.", "Across weak bonds the value is the least sure: in three layered crystals, other random supercells moved it by 11 to 24%, and the ratio of the best direction to the worst by up to 37%.", "The strongest bonds set the cubic forces' share, which says little of a loosely held atom.", "The carriers' medians are weighted by the heat that each mode carries, and that of the free path needn't be the product of the other two. These medians follow whichever modes still carry the heat, so more scattering can raise them.", "The carriers' speed along a direction is only its part that way, and the figures that name no direction are of the mean.", "Branches are counted from the lowest at each wavevector.", "The phonons' mesh has 1,521 wavevectors, and a listed mode's share of the heat is that of all its equivalent wavevectors together. The modes nearest Γ also stand for the longer waves that the mesh misses, so their shares, and those of the lowest frequencies, depend on the mesh.", "Tunnelling between branches is in the conductivity, and is left out of the shares of the heat and of the medians.", "An element's sites are numbered in the order in which the structure lists them.", "Wavevectors q are in the reciprocal axes of the conventional cell.", "The vibrations are calculated without spin–orbit coupling, which can shift them with such heavy atoms.", "The remaining notes are on the crystal's structure and ground state.", "The ground state's two gaps alone don't show whether spin–orbit coupling has inverted the bands.", "Without spin–orbit coupling, the gap in r²SCAN+rVV10 of a compound of Pb, Bi or Po can be far wider than the real one, as it is in PbTe and Bi₂Te₃.", "With spin–orbit coupling a gap in r²SCAN+rVV10 is usually too narrow, unless the bands are inverted, so it needn't be nearer the real one than the gap without."], "structure": {"cell": {"a": 4.225, "c": 40.089}, "sites": [["Sr", "3a", 0, 0, 0], ["Bi", "6c", 0, 0, 0.4279], ["Se", "6c", 0, 0, 0.132], ["Se", "6c", 0, 0, 0.287]], "relaxed_in": "r²SCAN+rVV10", "starting_structure": "a calculated one, made by putting other elements into a structure from the Materials Project or the Crystallography Open Database and relaxing it with the learned potential PET-OMat"}, "values": {"conductivity_W_per_m_K": 2.2, "conductivity_by_axis_W_per_m_K": {"a": 2.9, "b": 2.9, "c": 0.85}, "isotopically_pure_conductivity_W_per_m_K": 2.2, "conductivity_in_100_nm_grains_W_per_m_K": 1.6, "conductivity_by_axis_within_one_100_nm_grain_W_per_m_K": {"a": 2.1, "b": 2.1, "c": 0.5}, "frequency_below_which_heat_is_carried_in_100_nm_grains_cm-1": {"50%": 44, "90%": 122}, "percent_of_heat_by_the_lowest_three_branches_in_100_nm_grains": 54, "lattice_thermal_diffusivity_mm2_per_s": 1.6, "isochoric_heat_capacity_MJ_per_m3_K": 1.37, "heat_carriers": {"median_free_path_nm": 25, "median_speed_km_per_s": 1.5, "median_lifetime_ps": 16, "percent_of_heat_capacity_that_carries_half_the_heat": 1.7}, "heat_carriers_along_the_best_direction": {"median_speed_km_per_s": 1.2, "median_lifetime_ps": 14, "percent_of_heat_capacity_that_carries_half_the_heat": 1.4}, "heat_carriers_along_the_worst_direction": {"median_speed_km_per_s": 0.85, "median_lifetime_ps": 50, "percent_of_heat_capacity_that_carries_half_the_heat": 0.14}, "frequency_below_which_heat_is_carried_cm-1": {"50%": 34, "90%": 106}, "percent_of_heat_by_frequency_cm-1": {"0 to 20": 24, "20 to 40": 34, "40 to 60": 20, "60 to 80": 9, "80 to 100": 2, "100 to 120": 3, "120 to 140": 5, "over 140": 3}, "percent_of_heat_by_branch": {"1": 27, "2": 18, "3": 21, "4": 7, "5": 6, "6": 5, "7 to 21": 16}, "modes_that_carry_the_most_heat": [{"branch": 3, "at": "q = (1/13, 0, 0)", "equivalent_wavevectors": 6, "frequency_cm-1": 24, "speed_km_per_s": 3.3, "lifetime_ps": 29, "percent_of_heat": 2.8}, {"branch": 3, "at": "q = (0, 1/13, 1/3)", "equivalent_wavevectors": 6, "frequency_cm-1": 23, "speed_km_per_s": 3.1, "lifetime_ps": 37, "percent_of_heat": 2.8}, {"branch": 2, "at": "q = (1/13, 0, 1/3)", "equivalent_wavevectors": 6, "frequency_cm-1": 13, "speed_km_per_s": 1.9, "lifetime_ps": 94, "percent_of_heat": 2.6}, {"branch": 3, "at": "q = (0, 0, 1/3)", "equivalent_wavevectors": 2, "frequency_cm-1": 7, "speed_km_per_s": 2.5, "lifetime_ps": 390, "percent_of_heat": 2.3}, {"branch": 1, "at": "q = (1/13, 0, 0)", "equivalent_wavevectors": 6, "frequency_cm-1": 13, "speed_km_per_s": 2.0, "lifetime_ps": 60, "percent_of_heat": 2.2}, {"branch": 1, "at": "q = (1/13, 0, 1/3)", "equivalent_wavevectors": 6, "frequency_cm-1": 11, "speed_km_per_s": 1.6, "lifetime_ps": 100, "percent_of_heat": 2.1}, {"branch": 2, "at": "q = (1/13, 0, 2/3)", "equivalent_wavevectors": 6, "frequency_cm-1": 13, "speed_km_per_s": 1.6, "lifetime_ps": 140, "percent_of_heat": 1.9}, {"branch": 2, "at": "q = (1/13, 0, 0)", "equivalent_wavevectors": 6, "frequency_cm-1": 15, "speed_km_per_s": 2.1, "lifetime_ps": 49, "percent_of_heat": 1.9}], "heat_capacity_weighted_anharmonic_linewidth_percent_of_frequency": 2.7, "cubic_forces_at_classical_thermal_displacements_percent_of_harmonic": 21, "four_phonon_percent_of_heat_carrying_phonons_scattering": 8, "tunnelling_percent_of_conductivity": 9}, "ground_state": {"method": "r²SCAN+rVV10", "program": "dft", "energy_above_hull_meV_per_atom": 37, "magnetic_order": "none"}, "notes_on_the_results": {"notes": ["The conductivity would be 9% higher without four-phonon scattering, and 3% lower in the relaxation-time approximation.", "Our own correction for the longest sound waves, which phono3py's mesh samples poorly, gives 7% of the conductivity.", "The grains' walls are taken to scatter every phonon. The conductivity in grains includes 0.18 W/(m K) of tunnelling, which was calculated again with the walls' scattering added to the modes' widths. The values by axis within one grain include tunnelling.", "Tunnelling isn't calculated again for the mean values without four-phonon scattering and with one isotope of each element, but is held at 0.19 W/(m K).", "By the fitted force constants, the lowest optical mode at Γ is 29 cm⁻¹, moving the atoms mostly perpendicular to c, with 82% of its kinetic energy on Bi and 18% on Se (16% on Se1); and the lowest mode of the waves that double the cell, at q = (0, 0, 3/2), is 16 cm⁻¹, moving the atoms mostly perpendicular to c, with 58% of its kinetic energy on Bi and 33% on Se (17% on Se2 and 16% on Se1). Under 40 cm⁻¹ the fit can be off by tens of cm⁻¹, and can hide a weak instability. A mode can be low because its atoms are heavy, so these shares needn't show which atom is held most loosely.", "A separate calculation of its harmonic spectrum, by frozen waves, found no imaginary mode at its own wavevectors."]}, "run_times": {"this_property": ["Drawing of randomly displaced supercells: 1 s on 4 vCPUs (Intel Xeon).", "r²SCAN+rVV10 single point, 114 runs: from 6 s (28 atoms, 12 k-points) to 30 s (35 atoms, 24 k-points) on 16 vCPUs, summing to 24 min.", "r²SCAN+rVV10 single point, 4 runs (35 atoms, 4 k-points): 22 to 26 s each on 4 vCPUs (AMD EPYC), summing to 97 s.", "r²SCAN DFPT permittivity and Born charges with their ground state (7 atoms, 128 k-points, 432-point k-mesh for the density and further k-points of its own for the field's response): 53 s on 16 vCPUs (AMD EPYC).", "phono3py and FourPhonon, phonon Boltzmann transport with three-phonon scattering and randomly sampled four-phonon processes, after a fit of force constants to given forces (7 atoms, 1,521 three-phonon q-points): 3.7 min on 16 vCPUs (AMD EPYC).", "Together these used 7.7 vCPU-hours."]}}